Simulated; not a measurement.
{"formula": "TiMoMn4", "space_group": "F-43m", "property": "magnetic moments under pressure", "method": {"name": "r²SCAN, from cells of slightly less and more volume with the shape and atoms relaxed, at 0 K", "program": "dft", "known_error": "In our tests of r²SCAN on three strongly magnetic metals, the net moment's fall with pressure was within 12% of the measured one in two of them, but three times too small in YFe₂, and in 29 crystals whose d ln m/d ln V was 1 or more, another meta-GGA found no magnetic order in half, and typically differed by a factor of two in the rest."}, "notes": ["r²SCAN can give V, Cr or Mn moments that are too large, or that the real metal lacks, and may then make it far too soft. In one test, on ten metals in which a third or more of the atoms were of those elements and had at least 1 μB, three bulk moduli were 24 to 43% below the measured ones, and the rest within 18%.", "The remaining notes are on the crystal's structure and ground state.", "r²SCAN can give a metal moments that are too large, or that the real one lacks, and can choose the wrong order."], "caution": "The crystal's structure or ground state is in some doubt; see the notes after the results.", "structure": {"cell": {"a": 6.946}, "sites": [["Ti", "4a", 0, 0, 0], ["Mo", "4c", 0.25, 0.25, 0.25], ["Mn", "16e", 0.6253, 0.6253, 0.6253]], "relaxed_in": "r²SCAN", "starting_structure": "a calculated one from the Alexandria database"}, "values": {"log_moment_slope_with_log_volume": 1.75, "hydrostatic_bulk_modulus_GPa": 101}, "ground_state": {"method": "r²SCAN", "program": "dft", "energy_above_hull_meV_per_atom": 99, "magnetic_order": "antiferromagnetic"}, "notes_on_the_results": {"notes": ["With 2% less and more volume (steps of 0.02 in ln V), and the shape and atoms relaxed, in the same magnetic order, the pressure changes by +2.06 and −2.00 GPa, which is a bulk modulus of 101 GPa.", "The integral of the spin density's size, which is 2.21 μB per atom, changes by −3.67% when squeezed and by +3.33% when stretched, so d ln m/d ln V is 1.75.", "The remaining notes are on the crystal's structure and ground state.", "In its magnetic order, a distortion strains the crystal by up to 1.2% and shifts atoms by up to 0.05 Å, which is averaged out in the structure that is given."]}, "run_times": {"this_property": ["r²SCAN relaxation in a fixed cell, 6 runs (12 atoms, 500 k-points, spin-polarised): from 35 s (2 steps) to 99 s (3 steps) on 16 vCPUs, summing to 5.5 min."]}}